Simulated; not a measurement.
{"formula": "V(PO4)F", "space_group": "P-1", "property": "magnetic ground state among collinear orders", "method": {"name": "r²SCAN+U (U = 1 eV on V)", "program": "dft", "known_error": "On oxides and halides with a U in our tests, it told rightly whether a magnet has a net moment or is an antiferromagnet in 158 of 184, missed measured ordered moments by 0.3 μB on average, and gave an order to 10 of 11 that really have none. Its competing phases and elements may have used one too. Put on one zero, their energies agreed within 0.13 meV per atom in nine of ten, but about one magnetic run in fifty ended in another state."}, "notes": ["The moments are spins alone, and a site's is that within a sphere whose radius is about 0.4 of its atom's shortest bond.", "A label such as V1 counts that element's sites, in the structure's order.", "A U can give moments to a compound with one d electron that really has none, as it does the metal SrVO₃, and VO₂, whose ions really pair."], "caution": "Some of these results are doubtful; see the notes after them.", "values": {"magnetic_order": "ferromagnetic", "kind_of_order_is_decided_in_this_method": true, "net_moment_μB_per_formula_unit": 1.0, "magnetisation_T": 0.14, "site_moments_μB": {"V1": 0.81, "V2": 0.83, "O3": -0.04, "O4": -0.03}, "list_of_orders": [{"order": "parallel spins", "energy_meV_per_magnetic_atom": 0}, {"order": "spins opposed in none of the V1–V2 pairs at 3.64 Å, all of the V1–V1 pairs at 5.11 Å and none at 5.13 Å", "energy_meV_per_magnetic_atom": 0.6}, {"order": "spins opposed in half of the V1–V2 pairs at 3.64 Å, none of the V1–V1 pairs at 5.11 Å and none at 5.13 Å", "energy_meV_per_magnetic_atom": 2.0}, {"order": "spins opposed in all of the V1–V2 pairs at 3.64 Å, none of the V1–V1 pairs at 5.11 Å and all at 5.13 Å", "energy_meV_per_magnetic_atom": 2.4}]}, "structure": {"cell": {"a": 5.107, "b": 5.133, "c": 7.234, "alpha": 108.01, "beta": 109.4, "gamma": 94.69}, "sites": [["V", "1a", 0, 0, 0], ["V", "1h", 0.5, 0.5, 0.5], ["P", "2i", 0.1221, 0.4253, 0.7613], ["O", "2i", 0.1614, 0.2696, 0.9123], ["O", "2i", 0.1745, 0.6616, 0.4092], ["O", "2i", 0.1874, 0.7447, 0.8867], ["O", "2i", 0.3436, 0.3708, 0.6592], ["F", "2i", 0.32, 0.1509, 0.2658]], "relaxed_in": "r²SCAN+U (U = 1 eV on V)", "starting_structure": "a calculated one from the Alexandria database"}, "ground_state": {"method": "r²SCAN+U", "program": "dft", "energy_above_hull_meV_per_atom": 6}, "notes_on_the_results": {"notes": ["By their coarse meshes of k-points, the list's energies can be several meV off.", "The crystal lies 6 meV per atom above another structure of this formula, one from the Materials Project in space group C2/c.", "The pairs that F bridges at over 140° are V–F–V at 3.64 Å (140°).", "This is the lowest state found from 14 collinear starts. The list's distances and energies, per V, are from rougher runs with fewer k-points, on the structure relaxed from parallel spins. With the full k-points, and relaxed only where that promised a gain, the best other state lies 0.6 meV per V higher. The list leaves out further states, from +2.0 up.", "The electrons with a U may settle in several states, and this is the lowest that a search found in this cell."]}}